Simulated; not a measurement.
{"formula": "Ca2NiAl3", "space_group": "P6_3/mmc", "property": "Bader charges", "method": {"name": "r²SCAN, with Bader's analysis of the density", "program": "our DFT code", "known_error": "In our tests on over 100 crystals, our DFT code's and VASP's mean charges of an element differed by 0.01 e in the median, and by about 0.3 e at most, in perchlorates, where our DFT code's match a calculation with all the electrons."}, "notes": ["A Bader charge is not an oxidation state: in a salt it's usually smaller, and in an alloy it also counts how the atoms share the space.", "Our own script averages the atoms' charges, and gives any maximum of the density on a bond between two like atoms of a non-metal or metalloid to those atoms.", "Electrons between the atoms, as in an electride, count as an atom's unless the density has a maximum there."], "structure": {"cell": {"a": 5.591, "c": 8.58}, "sites": [["Ca", "4f", "1/3", "2/3", 0.0567], ["Ni", "2a", 0, 0, 0], ["Al", "6h", 0.841, 0.682, 0.25]], "relaxed_in": "r²SCAN", "starting_structure": "a calculated one from the Alexandria database"}, "values": {"mean_charges_e": {"Ca": 1.27, "Ni": -1.73, "Al": -0.27}, "mean_basin_volumes_Å3": {"Ca": 14.0, "Ni": 24.4, "Al": 21.3}}, "ground_state": {"method": "r²SCAN", "program": "our DFT code", "energy_above_hull_meV_per_atom": 36, "magnetic_order": "none"}, "run_times": {"this_property": ["Our DFT code, r²SCAN single point with Bader charges (12 atoms, 486 k-points): 24 s on 4 vCPUs (AMD EPYC)."]}}